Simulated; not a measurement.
{"material": "Immm Ti₃B₄(001) on I4/mcm Ni₂B(101)", "family": "joints between two conductors", "design": {"substrate": "Ni2B", "film": "Ti3B4", "fit": 1}, "method": "One abrupt interface between two stoichiometric slabs in vacuum, at 0 K, with the film strained to the substrate. Each crystal was relaxed beforehand in r²SCAN+rVV10 in VASP. The learned potential PET-MAD ranked its faces and endings, and with D3 chose the arrangement, and but for a ferromagnet set the film's thinning and inner displacements and each slab's far face, which DFT holds as they are. r²SCAN+rVV10 in our DFT code (PAW, 480 eV, dipole correction) relaxed up to 6 Å on each side of the interface, and the same atoms of each slab alone, for up to three pairs of endings. The values are those of the pair with the highest work of separation less what its two cuts cost in the potential.", "check_against_measurements": {"summary": "The works were compared with published values for 30 pairs. The 6 pairs of solid elements, whose values rest on estimated surface energies, were 0.27 J/m² off (root mean square), but the 24 of a metal on a carbide, nitride or boride, mostly measured as liquid drops and then raised by 28% (the median by which the solid metals' calculated surface energies exceed their liquids' measured surface tensions), were 1.3 J/m² too high on average, and their differences hardly beat predicting none (1.15 against 1.26 J/m²). The work functions of 41 faces, nearly all of elements, were 0.31 eV off, and 0.11 eV too low on average. Works between other compounds, and the distance, are unchecked. About a fifth of the library was added after this comparison: most of its magnets, ordered alloys and semimetals, every crystal of over 24 atoms, and those with Pr, Nd or a noble gas.", "properties": {"work of separation": {"bar": "missed, with an error in a change of 1.18 J/m², against a bar of 0.45 and 1.44 for predicting no change", "least_change_taken_as_resolved": "1.45 J/m²"}, "contact potential": {"bar": "missed, with an error in a change of 0.41 eV, against a bar of 0.30 and 0.82 for predicting no change", "least_change_taken_as_resolved": "0.45 eV"}}}, "warnings": ["Nothing tests whether the two crystals would react, or whether this interface could be grown. Other faces, endings or oxygen contents can give very different values."], "substrate": {"formula": "Ni2B", "space_group": "I4/mcm", "lattice_lengths_A": [4.922, 4.922, 4.195], "face": "(101)", "cells_in_the_ending": 1, "outer_planes_before_relaxing": "NiB, Ni at 0.5 Å, NiB at 1.7 Å, Ni at 2.1 Å", "bare_work_function_eV": 4.98}, "film": {"formula": "Ti3B4", "space_group": "Immm", "lattice_lengths_A": [3.033, 3.254, 13.715], "face": "(001)", "cells_in_the_ending": 1, "outer_planes_before_relaxing": "Ti, B at 0.7 Å, B at 1.7 Å, Ti at 2.5 Å", "bare_work_function_eV": 3.8}, "fit": "8 cells of Ti₃B₄(001) on 5 of Ni₂B(101), with [010] along [10-1], in 79.6 Å² and 217 atoms; the film is strained by +1.4% and −0.6% in the plane and +0.2% along its normal", "values": {"work_of_separation_J_per_m2": 4.75, "shortest_distance_across_A": 2.2, "contact_potential_eV": -1.18}, "standard_errors": {}, "definitions": {"work_of_separation_J_per_m2": "The energy to part the interface into two relaxed slabs, with the film still strained.", "shortest_distance_across_A": "The shortest distance between an atom of the substrate and one of the film.", "contact_potential_eV": "The film's work function less the substrate's, on the bare faces that join."}, "search": ["the learned potential PET-MAD, with D3's dispersion, relaxed 32 placings, and has a work of separation of 5.22 J/m² for this one", "Ni₂B ends, before relaxing and in one cell of its face, in NiB, Ni at 0.5 Å, NiB at 1.7 Å, Ni at 2.1 Å", "Ti₃B₄ ends, before relaxing and in one cell of its face, in Ti, B at 0.7 Å, B at 1.7 Å, Ti at 2.5 Å"], "other_endings": [], "bonding": "shortest distance across 2.20 Å (Ti–B, the film's atom first); contacts within 1.17 times their covalent radii and 0.7 Å of both atoms' shortest: Ti–B 8.8 per nm² at 2.20–2.78 Å, B–Ni 7.5 per nm² at 2.25–2.32 Å, Ti–Ni 41.5 per nm² at 2.36–3.13 Å", "structure": {"cell_A": [[5.146, 3.917, 0.0], [-10.026, 7.834, 0.0], [0.0, 0.0, 38.4]], "symbols": "Ni B Ni Ni B Ni Ni B Ni Ni B Ni Ni B Ni Ni B Ni Ni B Ni Ni B Ni Ni B Ni Ni B Ni Ni B Ni Ni B Ni Ni B Ni Ni B Ni Ni B Ni Ni B Ni Ni B Ni Ni B Ni Ni B Ni Ni B Ni Ni B Ni Ni B Ni Ni B Ni Ni B Ni Ni B Ni Ni B Ni Ni B Ni Ni B Ni Ni B Ni Ni B Ni Ni B Ni Ni B Ni Ni B Ni Ni B Ni Ni B Ni Ti B B Ti B B Ti Ti B B Ti B B Ti Ti B B Ti B B Ti Ti B B Ti B B Ti Ti B B Ti B B Ti Ti B B Ti B B Ti Ti B B Ti B B Ti Ti B B Ti B B Ti Ti B B Ti B B Ti Ti B B Ti B B Ti Ti B B Ti B B Ti Ti B B Ti B B Ti Ti B B Ti B B Ti Ti B B Ti B B Ti Ti B B Ti B B Ti Ti B B Ti B B Ti", "substrate_atoms": 105, "positions_from_the_learned_potential_A": [[-9.12, 7.47, 7.49], [-4.06, 9.29, 7.73], [-7.13, 5.82, 7.89], [-3.11, 7.93, 8.96], [-5.15, 8.46, 9.22], [-4.11, 10.27, 9.55], [-7.26, 5.8, 10.6], [-6.23, 7.63, 10.84], [-4.2, 8.13, 11.1], [-4.21, 10.21, 12.18], [-7.32, 6.8, 12.44], [-2.23, 8.62, 12.71], [-4.29, 8.07, 13.73], [-3.28, 9.91, 14.02], [-6.37, 6.5, 14.25], [-2.31, 8.55, 15.23], [-4.36, 9.07, 15.63], [-8.51, 6.94, 15.86], [-6.45, 6.45, 16.79], [-5.41, 8.29, 16.94], [-3.33, 8.47, 17.35], [-0.99, 7.47, 7.49], [-1.08, 5.38, 7.73], [0.99, 5.82, 7.89], [-0.13, 4.02, 8.96], [-2.17, 4.55, 9.22], [-1.13, 6.35, 9.55], [0.87, 5.8, 10.6], [-3.25, 3.71, 10.84], [-1.21, 4.21, 11.1], [-1.22, 6.3, 12.18], [0.81, 6.8, 12.44], [0.75, 4.71, 12.71], [-1.3, 4.11, 13.83], [-0.27, 5.96, 14.08], [1.78, 6.47, 14.33], [0.67, 4.63, 15.4], [-1.33, 5.12, 15.66], [-0.2, 6.98, 15.96], [-3.42, 2.76, 17.54], [-2.33, 4.38, 17.11], [-0.43, 4.97, 17.61], [-5.06, 7.47, 7.49], [-5.14, 5.38, 7.73], [-3.07, 5.82, 7.89], [-4.19, 4.02, 8.96], [-1.09, 8.46, 9.22], [-5.19, 6.35, 9.55], [-3.19, 5.8, 10.6], [-2.17, 7.63, 10.84], [-5.28, 4.21, 11.1], [-5.29, 6.3, 12.18], [-3.26, 6.8, 12.44], [-3.31, 4.71, 12.71], [-0.22, 8.03, 13.77], [-4.34, 5.95, 14.01], [-2.29, 6.43, 14.3], [-3.41, 4.61, 15.42], [-5.43, 5.13, 15.56], [-4.35, 6.93, 15.79], [-2.32, 6.4, 16.93], [-1.35, 8.32, 17.0], [-4.67, 5.14, 17.54], [1.99, 3.55, 7.49], [1.9, 1.46, 7.73], [-6.05, 9.74, 7.89], [-7.17, 7.93, 8.96], [0.81, 0.63, 9.22], [1.85, 2.43, 9.55], [-6.17, 9.72, 10.6], [4.88, 3.71, 10.84], [-8.26, 8.13, 11.1], [1.76, 2.38, 12.18], [-6.24, 10.72, 12.44], [-6.29, 8.62, 12.71], [-8.35, 8.09, 13.77], [2.69, 2.09, 14.06], [-5.3, 10.4, 14.29], [-6.43, 8.58, 15.32], [1.6, 1.27, 15.74], [2.73, 3.0, 16.01], [-4.93, 10.25, 17.59], [0.55, 0.48, 17.02], [-7.42, 8.48, 17.57], [-2.07, 3.55, 7.49], [2.98, 5.38, 7.73], [-0.09, 1.91, 7.89], [3.94, 4.02, 8.96], [1.9, 4.55, 9.22], [-2.21, 2.43, 9.55], [-0.21, 1.89, 10.6], [0.81, 3.71, 10.84], [2.85, 4.21, 11.1], [-2.31, 2.38, 12.18], [-0.27, 2.88, 12.44], [-0.33, 0.79, 12.71], [2.76, 4.14, 13.82], [-1.36, 2.06, 14.08], [0.69, 2.56, 14.33], [-0.45, 0.73, 15.37], [2.72, 5.15, 15.72], [-1.33, 2.99, 16.06], [0.86, 2.56, 17.57], [1.68, 4.45, 17.07], [3.67, 4.75, 17.63], [1.01, 2.66, 30.91], [1.37, 4.87, 30.25], [-2.14, 4.13, 29.32], [0.08, 3.89, 28.45], [-2.14, 4.13, 27.55], [-1.21, 2.91, 26.64], [-0.85, 5.11, 25.91], [1.37, 4.86, 24.14], [1.01, 2.66, 23.43], [0.08, 3.88, 22.52], [-0.28, 1.69, 21.65], [0.07, 3.87, 20.78], [-0.8, 5.09, 19.87], [-1.22, 2.93, 19.04], [3.59, 4.62, 30.91], [-1.21, 2.91, 30.25], [0.44, 6.09, 29.32], [2.65, 5.84, 28.45], [0.44, 6.09, 27.55], [1.37, 4.86, 26.64], [-3.42, 3.15, 25.91], [-1.21, 2.91, 24.14], [3.59, 4.62, 23.43], [2.66, 5.85, 22.52], [2.3, 3.64, 21.66], [-2.47, 1.95, 20.77], [-3.41, 3.12, 19.86], [1.41, 4.82, 19.24], [-0.85, 5.11, 30.91], [-0.5, 7.31, 30.25], [-4.0, 6.58, 29.32], [-1.78, 6.33, 28.45], [-4.0, 6.58, 27.55], [-3.07, 5.35, 26.64], [-2.72, 7.56, 25.91], [-0.5, 7.31, 24.14], [-0.85, 5.12, 23.42], [-1.78, 6.34, 22.49], [-2.13, 4.13, 21.63], [-1.76, 6.35, 20.71], [-2.72, 7.58, 19.84], [-2.96, 5.32, 19.13], [-3.42, 3.15, 30.91], [-3.07, 5.36, 30.25], [-1.43, 8.54, 29.32], [-4.36, 4.38, 28.45], [-1.43, 8.54, 27.55], [-0.5, 7.31, 26.64], [-5.29, 5.6, 25.91], [-3.07, 5.35, 24.14], [-3.43, 3.16, 23.42], [-4.36, 4.37, 22.48], [0.44, 6.09, 21.62], [-4.35, 4.35, 20.71], [-5.25, 5.56, 19.79], [-0.5, 7.24, 18.97], [-2.71, 7.56, 30.91], [-2.36, 9.76, 30.25], [-5.86, 9.03, 29.32], [-3.65, 8.78, 28.45], [-5.86, 9.03, 27.55], [-4.93, 7.8, 26.64], [-4.58, 10.0, 25.91], [-2.36, 9.76, 24.14], [-2.71, 7.56, 23.39], [-3.65, 8.79, 22.47], [-4.0, 6.58, 21.57], [-3.66, 8.8, 20.68], [-4.62, 10.02, 19.82], [-4.98, 7.77, 19.04], [-5.29, 5.6, 30.91], [-4.93, 7.8, 30.25], [-8.44, 7.07, 29.32], [-6.22, 6.82, 28.45], [-8.44, 7.07, 27.55], [-2.36, 9.76, 26.64], [-7.15, 8.05, 25.91], [-4.93, 7.8, 24.14], [-5.29, 5.6, 23.39], [-6.22, 6.82, 22.47], [-1.43, 8.54, 21.57], [-6.22, 6.82, 20.68], [-7.18, 8.09, 19.83], [-7.52, 5.93, 19.01], [-4.58, 10.01, 30.91], [-9.37, 8.29, 30.25], [2.3, 3.64, 29.32], [-5.51, 11.23, 28.45], [2.3, 3.64, 27.55], [-6.79, 10.25, 26.64], [3.58, 4.62, 25.91], [-9.37, 8.29, 24.14], [-4.58, 10.0, 23.41], [-5.51, 11.23, 22.51], [-5.87, 9.03, 21.6], [-5.53, 11.22, 20.76], [3.59, 4.64, 19.89], [3.15, 2.5, 19.06], [-7.15, 8.05, 30.91], [-6.8, 10.25, 30.25], [-0.27, 1.68, 29.32], [-8.08, 9.27, 28.45], [-0.27, 1.68, 27.55], [-9.37, 8.29, 26.64], [1.01, 2.66, 25.91], [-6.8, 10.25, 24.14], [-7.14, 8.04, 23.41], [-8.08, 9.27, 22.51], [-8.44, 7.07, 21.61], [-8.08, 9.29, 20.77], [0.99, 2.66, 19.89], [0.62, 0.48, 19.21]], "relaxed_positions_A": [[-9.12, 7.47, 7.49], [-4.06, 9.29, 7.73], [-7.13, 5.82, 7.89], [-3.11, 7.93, 8.96], [-5.15, 8.46, 9.22], [-4.11, 10.27, 9.55], [-7.26, 5.8, 10.6], [-6.23, 7.63, 10.84], [-4.2, 8.13, 11.1], [-4.21, 10.21, 12.18], [-7.32, 6.8, 12.44], [-2.23, 8.62, 12.71], [-4.28, 8.08, 13.74], [-3.27, 9.92, 14.0], [-6.37, 6.49, 14.26], [-2.33, 8.56, 15.27], [-4.36, 9.07, 15.65], [-8.51, 6.94, 15.86], [-6.45, 6.43, 16.82], [-5.41, 8.26, 16.94], [-3.31, 8.44, 17.4], [-0.99, 7.47, 7.49], [-1.08, 5.38, 7.73], [0.99, 5.82, 7.89], [-0.13, 4.02, 8.96], [-2.17, 4.55, 9.22], [-1.13, 6.35, 9.55], [0.87, 5.8, 10.6], [-3.25, 3.71, 10.84], [-1.21, 4.21, 11.1], [-1.22, 6.3, 12.18], [0.81, 6.8, 12.44], [0.75, 4.71, 12.71], [-1.3, 4.12, 13.84], [-0.26, 5.97, 14.06], [1.79, 6.46, 14.33], [0.66, 4.63, 15.41], [-1.33, 5.13, 15.66], [-0.2, 6.98, 15.97], [-3.42, 2.76, 17.57], [-2.36, 4.38, 17.09], [-0.45, 4.95, 17.61], [-5.06, 7.47, 7.49], [-5.14, 5.38, 7.73], [-3.07, 5.82, 7.89], [-4.19, 4.02, 8.96], [-1.09, 8.46, 9.22], [-5.19, 6.35, 9.55], [-3.19, 5.8, 10.6], [-2.17, 7.63, 10.84], [-5.28, 4.21, 11.1], [-5.29, 6.3, 12.18], [-3.26, 6.8, 12.44], [-3.31, 4.71, 12.71], [-0.22, 8.03, 13.78], [-4.33, 5.96, 14.0], [-2.29, 6.44, 14.3], [-3.4, 4.61, 15.4], [-5.43, 5.14, 15.55], [-4.36, 6.94, 15.79], [-2.32, 6.4, 16.93], [-1.35, 8.29, 17.0], [-4.65, 5.08, 17.49], [1.99, 3.55, 7.49], [1.9, 1.46, 7.73], [-6.05, 9.74, 7.89], [-7.17, 7.93, 8.96], [0.81, 0.63, 9.22], [1.85, 2.43, 9.55], [-6.17, 9.72, 10.6], [4.88, 3.71, 10.84], [-8.26, 8.13, 11.1], [1.76, 2.38, 12.18], [-6.24, 10.72, 12.44], [-6.29, 8.62, 12.71], [-8.35, 8.09, 13.78], [2.7, 2.09, 14.05], [-5.29, 10.4, 14.3], [-6.43, 8.58, 15.34], [1.6, 1.27, 15.73], [2.72, 3.0, 16.02], [-4.91, 10.23, 17.6], [0.56, 0.47, 17.02], [-7.42, 8.48, 17.59], [-2.07, 3.55, 7.49], [2.98, 5.38, 7.73], [-0.09, 1.91, 7.89], [3.94, 4.02, 8.96], [1.9, 4.55, 9.22], [-2.21, 2.43, 9.55], [-0.21, 1.89, 10.6], [0.81, 3.71, 10.84], [2.85, 4.21, 11.1], [-2.31, 2.38, 12.18], [-0.27, 2.88, 12.44], [-0.33, 0.79, 12.71], [2.76, 4.14, 13.83], [-1.36, 2.06, 14.07], [0.69, 2.56, 14.33], [-0.44, 0.73, 15.38], [2.72, 5.15, 15.72], [-1.34, 3.0, 16.06], [0.86, 2.56, 17.59], [1.67, 4.46, 17.06], [3.66, 4.75, 17.64], [1.0, 2.68, 30.93], [1.36, 4.88, 30.27], [-2.15, 4.15, 29.34], [0.07, 3.9, 28.47], [-2.15, 4.15, 27.57], [-1.21, 2.92, 26.66], [-0.86, 5.12, 25.93], [1.36, 4.88, 24.16], [1.0, 2.68, 23.46], [0.07, 3.9, 22.53], [-0.29, 1.7, 21.66], [0.06, 3.88, 20.79], [-0.81, 5.1, 19.87], [-1.22, 2.93, 19.07], [3.58, 4.64, 30.93], [-1.21, 2.92, 30.27], [0.43, 6.11, 29.34], [2.65, 5.86, 28.47], [0.43, 6.1, 27.57], [1.36, 4.88, 26.66], [-3.43, 3.17, 25.93], [-1.21, 2.92, 24.16], [3.58, 4.64, 23.45], [2.65, 5.86, 22.53], [2.29, 3.65, 21.66], [-2.48, 1.96, 20.79], [-3.42, 3.13, 19.86], [1.4, 4.82, 19.24], [-0.86, 5.13, 30.93], [-0.5, 7.33, 30.27], [-4.01, 6.6, 29.34], [-1.79, 6.35, 28.47], [-4.01, 6.59, 27.57], [-3.08, 5.37, 26.66], [-2.72, 7.57, 25.93], [-0.5, 7.33, 24.16], [-0.86, 5.13, 23.44], [-1.79, 6.36, 22.5], [-2.14, 4.14, 21.63], [-1.76, 6.37, 20.72], [-2.74, 7.6, 19.83], [-2.98, 5.33, 19.14], [-3.43, 3.17, 30.93], [-3.08, 5.37, 30.27], [-1.44, 8.55, 29.34], [-4.36, 4.39, 28.47], [-1.44, 8.55, 27.57], [-0.5, 7.33, 26.66], [-5.3, 5.61, 25.93], [-3.08, 5.37, 24.16], [-3.43, 3.17, 23.44], [-4.36, 4.39, 22.5], [0.43, 6.1, 21.63], [-4.37, 4.37, 20.72], [-5.26, 5.58, 19.81], [-0.48, 7.25, 19.0], [-2.72, 7.58, 30.93], [-2.37, 9.78, 30.27], [-5.87, 9.04, 29.34], [-3.65, 8.8, 28.47], [-5.87, 9.04, 27.57], [-4.94, 7.82, 26.66], [-4.59, 10.02, 25.93], [-2.37, 9.78, 24.16], [-2.72, 7.58, 23.41], [-3.66, 8.8, 22.49], [-4.0, 6.59, 21.59], [-3.66, 8.81, 20.71], [-4.63, 10.04, 19.83], [-5.0, 7.79, 19.07], [-5.3, 5.62, 30.93], [-4.94, 7.82, 30.27], [-8.45, 7.08, 29.34], [-6.23, 6.84, 28.47], [-8.44, 7.08, 27.57], [-2.37, 9.78, 26.66], [-7.16, 8.06, 25.93], [-4.94, 7.82, 24.16], [-5.3, 5.61, 23.41], [-6.23, 6.84, 22.49], [-1.44, 8.56, 21.58], [-6.23, 6.83, 20.71], [-7.18, 8.11, 19.85], [-7.53, 5.96, 19.04], [-4.59, 10.02, 30.93], [-9.38, 8.31, 30.27], [2.29, 3.66, 29.34], [-5.52, 11.25, 28.47], [2.29, 3.66, 27.57], [-6.8, 10.27, 26.66], [3.58, 4.63, 25.93], [-9.38, 8.31, 24.16], [-4.58, 10.02, 23.43], [-5.52, 11.24, 22.53], [-5.88, 9.05, 21.62], [-5.54, 11.24, 20.78], [3.59, 4.65, 19.9], [3.15, 2.51, 19.09], [-7.16, 8.07, 30.93], [-6.8, 10.27, 30.27], [-0.28, 1.7, 29.34], [-8.09, 9.29, 28.47], [-0.28, 1.7, 27.57], [-9.38, 8.31, 26.66], [1.0, 2.68, 25.93], [-6.8, 10.27, 24.16], [-7.15, 8.06, 23.43], [-8.09, 9.29, 22.53], [-8.45, 7.08, 21.62], [-8.09, 9.31, 20.78], [0.98, 2.67, 19.9], [0.62, 0.5, 19.22]], "largest_force_eV_per_A": 0.014}, "run_times": ["structure search with the learned potential PET-MAD and D3 (217 atoms): 349 s on 16 vCPUs (AMD EPYC).", "r²SCAN+rVV10 relaxation of a slab in our DFT code, 3 runs (105 to 217 atoms): 81 to 735 s each on 16 vCPUs (AMD EPYC, Intel Xeon).", "r²SCAN+rVV10 single point of a slab in our DFT code (217 atoms): 712 s on 60 vCPUs (AMD EPYC).", "r²SCAN+rVV10 single point of a slab in our DFT code, 2 runs (105 to 112 atoms): 206 to 675 s each on 16 vCPUs (Intel Xeon)."]}